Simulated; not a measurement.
{"formula": "K2LiV5O14·5H2O", "space_group": "P-1", "property": "refractive index and optical absorption", "method": {"name": "r²SCAN by independent particles, moved to HSE06's gap, without excitons, local fields, phonons or spin–orbit coupling", "program": "dft", "known_error": "In our tests on 54 crystals with direct gaps over 1.2 eV, it missed the refractive index measured below the gap by 3% on average, while Abbe numbers were about a quarter too high, and absorption near the edge was often only half the measured."}, "notes": ["The onsets share the error of HSE06's gap. In our tests on 25 oxides of early transition metals to which it gave 2 to 4 eV, HSE06 missed the measured gap, mostly an edge of absorption, by 0.4 eV on average, and was usually too wide.", "The remaining notes are on the crystal's structure and ground state.", "In a chromate or an alkali metal's vanadate, the gap in r²SCAN can be too wide, as four were by 15 to 23% in our tests."], "values": {"refractive_index_at_long_wavelengths": 1.97, "electronic_permittivity": 3.9, "refractive_index_at_589_nm": 2.05, "refractive_index_at_589_nm_by_polarisation": {"at 7° from a": 2.03, "at 48° from c": 2.04, "at 35° from b": 2.08}, "birefringence_at_long_wavelengths": 0.034, "birefringence_at_589_nm": 0.042, "abbe_number": 17, "onset_of_direct_absorption_at_1_per_μm_eV": 3.74, "onset_above_band_gap_eV": 0.0, "onset_of_direct_absorption_at_10_per_μm_eV": 3.83, "direct_absorption_at_589_nm_per_μm": 0, "efficiency_of_an_ideal_solar_cell_0.5_μm_thick_by_direct_absorption_percent": 0.4}, "structure": {"cell": {"a": 8.427, "b": 10.04, "c": 10.807, "alpha": 69.11, "beta": 87.24, "gamma": 67.45}, "sites": [["K", "2i", 0.1762, 0.2135, 0.4823], ["K", "2i", 0.2545, 0.8185, 0.9253], ["Li", "2i", 0.0603, 0.3399, 0.1283], ["V", "2i", 0.1681, 0.7922, 0.2733], ["V", "2i", 0.31, 0.4971, 0.5187], ["V", "2i", 0.3767, 0.7929, 0.5014], ["V", "2i", 0.4682, 0.1989, 0.7704], ["V", "2i", 0.4717, 0.5054, 0.2494], ["O", "2i", 0.0248, 0.1072, 0.7971], ["O", "2i", 0.0235, 0.4809, 0.2437], ["O", "2i", 0.0461, 0.7973, 0.7265], ["O", "2i", 0.0794, 0.1958, 0.0269], ["O", "2i", 0.1227, 0.6261, 0.4268], ["O", "2i", 0.1715, 0.8738, 0.4029], ["O", "2i", 0.1831, 0.485, 0.9879], ["O", "2i", 0.2478, 0.6371, 0.1999], ["O", "2i", 0.2639, 0.3616, 0.6477], ["O", "2i", 0.299, 0.8882, 0.1721], ["O", "2i", 0.3107, 0.1977, 0.2435], ["O", "2i", 0.3185, 0.6183, 0.6219], ["O", "2i", 0.3431, 0.8949, 0.5927], ["O", "2i", 0.3863, 0.0902, 0.8713], ["O", "2i", 0.3942, 0.376, 0.4138], ["O", "2i", 0.4316, 0.6244, 0.3942], ["O", "2i", 0.4419, 0.3544, 0.8393], ["O", "2i", 0.4842, 0.8783, 0.3657], ["O", "2i", 0.5006, 0.6016, 0.8387], ["H", "2i", 0.0033, 0.0929, 0.3273], ["H", "2i", 0.0786, 0.4596, 0.7239], ["H", "2i", 0.1036, 0.2147, 0.9355], ["H", "2i", 0.1005, 0.5351, 0.2336], ["H", "2i", 0.1405, 0.7461, 0.6824], ["H", "2i", 0.1686, 0.094, 0.0753], ["H", "2i", 0.2634, 0.4868, 0.0478], ["H", "2i", 0.2593, 0.4309, 0.9351], ["H", "2i", 0.3795, 0.0865, 0.2799], ["H", "2i", 0.3932, 0.2456, 0.2328]], "relaxed_in": "r²SCAN", "starting_structure": "a calculated one from the Materials Project"}, "ground_state": {"method": "r²SCAN", "program": "dft", "energy_above_hull_meV_per_atom": 6, "magnetic_order": "none"}, "notes_on_the_results": {"notes": ["Every transition is moved up by 1.12 eV, which makes the least direct gap 3.73 eV, as in HSE06. That is also its band gap.", "The transition across r²SCAN's least direct gap, at Γ, is weak: its Kane energy 2|p|²/m is 0.04 eV, as a mean over polarisations. That is summed over the 3 transitions within about 0.03 eV of the lowest. The first transition at that point whose mean Kane energy is 1 eV or more lies 1.68 eV higher. But absorption is strong just above that gap, so the transition across the least direct gap doesn't describe the edge.", "Some polarisation reaches 1 per μm at 3.73 eV, and at 4.23 eV all of them do, a spread of 0.50 eV. The first polarisation lies at 11° from c and the last at 43° from a, 62° apart.", "Up to 11 eV, the mean ε₂, smoothed by 0.1 eV, has 5 peaks, of which the lowest in energy and the most prominent are 3.3 at 4.5 eV, 5.8 at 5.8 eV, 4.7 at 8.3 eV and 2.4 at 10.3 eV."]}, "run_times": {"this_property": ["HSE06 single point with band energies (74 atoms, 12 k-points, bands at 6 k-points): 55 s on 32 vCPUs (AMD EPYC).", "r²SCAN single point with independent-particle optics (74 atoms, 36 k-points, 445 bands, k·p interpolation between the k-points): 1.9 min on 16 vCPUs (AMD EPYC).", "r²SCAN single point with independent-particle optics (74 atoms, 36 k-points, 1 k-point for the optics, 155 empty bands): 81 s on 16 vCPUs (AMD EPYC).", "Together these used 82 vCPU-minutes."]}}